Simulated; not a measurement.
{"formula": "TlMoCl6", "space_group": "R-3m", "property": "magnetic ordering temperature, exchange couplings and magnons", "method": {"name": "r²SCAN+U+rVV10 (U = 2.7 eV on Mo) fit to collinear orders' energies, with a classical Monte Carlo", "program": "The DFT code and UppASD 6.0.2", "known_error": "On oxides and fluorides with a U it was mostly too low, and came within a quarter of the measured ordering temperature for 7 of 9 in our first test but only 1 of 11 in a second, where it gave 0.1 to 2 times the measured one, and it was far too high for a ferromagnetic iodide."}, "notes": ["These values belong to the calculated collinear order, which may well not be the real one, and another order would have others.", "The couplings are from the energies of collinear orders, with the relaxed crystal held. 14 runs were made, in cells of up to 32 atoms. The k-meshes have 24 to 50 points.", "The Curie–Weiss temperature is much rougher than an ordering temperature, and can have the wrong sign where couplings compete.", "A coupling's neighbours are the number of such pairs that an atom of its first site has, on average.", "With the same couplings, quantum spins S would have mean-field and Curie–Weiss temperatures (S + 1)/S times as large as these classical ones.", "With a U the couplings and magnons may still be too strong. Classical spins order too low, which can hide that in the temperature.", "The values leave out spin–orbit coupling.", "The remaining notes are on the crystal's structure and ground state.", "r²SCAN+U+rVV10 can choose the wrong magnetic order, or give one to a crystal that really has none."], "caution": "Some of these results are doubtful; see the notes after them.", "values": {"curie_temperature_K": 11, "mean_field_temperature_K": 16, "curie_weiss_temperature_K": 16, "model_keeps_the_order": true, "magnon_bandwidth_meV": 17, "spin_wave_stiffness_meV_Å2": 41, "exchange_stiffness_pJ_per_m": 0.08, "mean_spins_with_what_they_induce_μB": {"Mo": 1.0}, "chief_couplings": [{"pair": "Mo–Mo", "distance_Å": 6.06, "neighbours": 6, "J_meV": 0.75}, {"pair": "Mo–Mo", "distance_Å": 7.76, "neighbours": 6, "J_meV": 0.1}, {"pair": "Mo–Mo", "distance_Å": 8.41, "neighbours": 2, "J_meV": -0.23}, {"pair": "Mo–Mo", "distance_Å": 9.3, "neighbours": 6, "J_meV": -0.07}]}, "structure": {"cell": {"a": 9.298, "c": 8.413}, "sites": [["Tl", "3a", 0, 0, 0], ["Mo", "3b", 0, 0, 0.5], ["Cl", "18h", 0.1184, 0.8816, 0.6605]], "relaxed_in": "r²SCAN+U+rVV10 (U = 2.7 eV on Mo)", "starting_structure": "a calculated one, made by putting other elements into a structure from the Materials Project or the Crystallography Open Database and relaxing it with the learned potential PET-OMat"}, "ground_state": {"method": "r²SCAN+U+rVV10", "program": "dft", "energy_above_hull_meV_per_atom": 113, "magnetic_order": "ferromagnetic", "kind_of_order_is_decided_in_this_method": false}, "notes_on_the_results": {"notes": ["They are fitted to E = −Σ J e·e over pairs of unit vectors, so a positive J favours parallel spins. There are 4 couplings, out to 9.3 Å, which take in those of longer bonds. The fit misses the energies by 0.06 meV per spin, where those energies span 4.1 meV per spin. So large a misfit could hide weak couplings that matter, so the results are rough.", "All of one atom's couplings add up to: Mo +4.25 meV.", "In the model this order is stable against every small turn, so no spiral, canting or other order lies lower.", "The magnons are from linear spin-wave theory without anisotropy. Their stiffness is the geometric mean of three principal values that run from 22 to 56 meV Å².", "The remaining notes are on the crystal's structure and ground state.", "The crystal's strongest bonds, judged by their lengths, formed chains before its relaxation, and now form a three-dimensional network.", "The crystal lies 113 meV per atom above another structure of this formula, one from our own calculations in space group R3.", "The magnetic order is undecided, since the lowest states are too close to rank with confidence.", "The gap depends on the order: in r²SCAN+U+rVV10 and on the same k-points, another state, with opposed spins and no net moment, has a gap that is 0.21 eV wider.", "The gap in r²SCAN+U+rVV10 may be too narrow, but a U on Mo or W can also open a gap in a crystal that is really a metal."]}, "run_times": {"this_property": ["r²SCAN+U+rVV10 single point, 12 runs (spin-polarised): from 13 s (32 atoms, 25 k-points) to 39 s (32 atoms, 24 k-points) on 16 vCPUs (Intel Xeon), summing to 4.9 min.", "r²SCAN+U+rVV10 single point, 2 runs (16 atoms, 50 k-points, spin-polarised): 35 to 36 s each on 4 vCPUs (Intel Xeon).", "UppASD, classical Heisenberg Monte Carlo temperature scan with the model's ground state and spin waves (1 spin and 10 couplings per cell, supercells of some thousands of spins): 35 s on 16 vCPUs (AMD EPYC).", "Together these used 92 vCPU-minutes."]}}